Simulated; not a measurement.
{"formula": "FeCoSn2", "space_group": "P2/m", "property": "surface energy and work function", "of": {"face": "(0 0 1)", "terminations": ["CoSn, with Sn at 1.51 Å and 2 Fe at 2.38 Å beneath it as cut", "Sn, with FeCo at 0.81 Å beneath it as cut"]}, "method": {"name": "r²SCAN on a slab", "program": "dft", "known_error": "In our r²SCAN tests on four faces of Fe and Ni, work functions were 0.25 to 1.0 eV too low, and Fe's mean surface energy matched measurement; other magnets' are untested."}, "notes": ["The slab was started in the crystal's magnetic order, and no other was tried at the face.", "The surface stress is rough: in our test on one face of a metal, it went from 0.8 to 1.9 N/m with the mesh and the thickness.", "The moments are sizes, for each element's outermost atoms, however deep those lie. Each is within a sphere whose radius is about 0.4 of its atom's shortest bond, so a change in that bond at the face changes the value by that alone.", "The slab's two sides differ, so its energy and stress are their means, and any pair of numbers is in the order of the terminations.", "The slab is bare and stoichiometric. A learned potential (PET-OMat) chose its cut and starting positions, from which r²SCAN relaxed it, with its middle held. A reconstruction may have been missed, and no other thickness was tried.", "The values leave out spin–orbit coupling.", "The remaining notes are on the crystal's structure and ground state.", "r²SCAN puts the magnetic metals Cr, Fe and Co too low in energy beside many of their compounds, so one that has been made can seem unstable, most of all where that element is among its competing phases. r²SCAN puts grey tin, the reference for Sn, about 0.1 eV per atom too far below white tin, the metal (against the real difference in Mehl et al., arXiv:2010.07168). So a metal's formation energy can be about 0.1 eV too high for each Sn atom, as our fit to measured intermetallics also finds, with a wide scatter. That changes its energy above the hull only where elemental Sn is a competing phase.", "r²SCAN can give a metal moments that are too large, or that the real one lacks, and can choose the wrong order."], "caution": "The crystal's structure or ground state is in some doubt; see the notes after the results.", "values": {"mean_surface_energy_J_per_m2": 1.18, "work_function_eV": [4.47, 4.42], "mean_tensile_surface_stress_averaged_over_directions_N_per_m": 0.4, "outer_atoms_move_out_from_slab_middle_A": [{"Co": -0.16, "Sn": 0.05}, {"Sn": 0.08}], "moment_within_spheres_of_topmost_atoms_μB": [{"Co": 1.51, "Fe": 2.66}, {"Co": 1.39, "Fe": 2.82}], "their_moment_within_spheres_in_the_crystal_μB": [{"Co": 1.22, "Fe": 2.5}, {"Co": 1.03, "Fe": 2.83}]}, "structure": {"cell": {"a": 5.176, "b": 4.36, "c": 9.415, "beta": 92.11}, "sites": [["Fe", "1a", 0, 0, 0], ["Fe", "1c", 0, 0, 0.5], ["Fe", "1d", 0.5, 0, 0], ["Co", "1g", 0.5, 0, 0.5], ["Co", "2m", 0.225, 0, 0.7443], ["Sn", "2m", 0.2703, 0, 0.2501], ["Sn", "2n", 0.2444, 0.5, 0.9079], ["Sn", "2n", 0.2599, 0.5, 0.586]], "relaxed_in": "r²SCAN", "starting_structure": "a calculated one from the Materials Project", "slab": {"atoms": 48, "thickness_A": 18.8, "surface_cell": {"a": 5.18, "b": 8.72, "gamma": 90.0}}}, "ground_state": {"method": "r²SCAN", "program": "dft", "energy_above_hull_meV_per_atom": 178, "magnetic_order": "antiferromagnetic"}, "notes_on_the_results": {"notes": ["The cut breaks 13.3 Co–Sn (2.60 to 2.65 Å), 4.4 Co–Co (2.75 Å), 4.4 Fe–Co (2.54 Å), 4.4 Fe–Sn (2.78 Å) and 4.4 Sn–Sn (3.03 Å) bonds per nm², for the two new faces together.", "Another cut of this face gives 1.11 J/m², as the mean of its two sides.", "The remaining notes are on the crystal's structure and ground state.", "Against the structure on which the magnetic orders were first compared, the lowest one's relaxation strains the crystal by up to 1.7% and shifts atoms by up to 0.09 Å."]}, "run_times": {"this_property": ["The learned potential PET-OMat, first guess at the structure, which DFT may not use (24 atoms): 13 s on 4 vCPUs (Intel Xeon).", "The learned potential PET-OMat, screening and relaxations of candidate slabs, 4 runs (at most 96 atoms): from 50 s (1 face) to 4.0 min (14 faces) on 16 vCPUs, summing to 8.2 min.", "r²SCAN relaxation in a fixed cell, 5 runs (spin-polarised, cell with vacuum): from 5.4 min (48 atoms, 35 k-points, 5 steps) to 38 min (72 atoms, 20 k-points, 11 steps) on 16 vCPUs, summing to 72 min.", "r²SCAN single point, 7 runs (spin-polarised): from 1.8 min (24 atoms, 525 k-points) to 15 min (72 atoms, 35 k-points, cell with vacuum) on 16 vCPUs, summing to 48 min.", "r²SCAN single point (24 atoms, 546 k-points, spin-polarised): 7 s on one H100 GPU.", "Together these used 34 vCPU-hours and 7 s of an H100.", "These runs were for 5 cuts of its faces together."]}}